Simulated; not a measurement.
{"formula": "Os2Si3", "space_group": "Pbcn", "property": "point defect", "of": {"defect": "N on Si's site", "site": ["Si", "8d", 0.1324, 0.3965, 0.397]}, "method": {"name": "DD-RSH-CAM supercell at one k-point, with the atoms held where r²SCAN left them after a search in PBEsol, and corrected for its size", "program": "VASP 6.6.1, with our DFT code for the band gap and the permittivities, our DFT code for the step to the valence-band top, and pydefect 0.10.1 for the correction", "known_error": "Seventeen donors' levels were 0.19 eV from measured ones on average, but the six deeper than 0.1 eV were 0.4 off and the worst 1.7. Any check of this hybrid's levels against measurement, here or in the notes, used r²SCAN's step from the supercell's highest filled level to the valence-band top. None was repeated with the hybrid's own step, which is used here. That step is calculated in our DFT code, and is taken to be the same in VASP."}, "notes": ["Only the nearest neighbours are listed, so longer bonds may be left out.", "The remaining notes are on the crystal's structure and ground state.", "In an intermetallic compound, boride, carbide or silicide of a transition metal, the gap in r²SCAN can be too wide as well as too narrow."], "caution": "The crystal's structure or ground state is in some doubt; see the notes after the results.", "structure": {"cell": {"a": 11.188, "b": 8.963, "c": 5.591}, "sites": [["Os", "4c", 0, 0.0374, 0.25], ["Os", "4c", 0, 0.577, 0.25], ["Os", "8d", 0.2449, 0.1871, 0.2377], ["Si", "8d", 0.0742, 0.2048, 0.9427], ["Si", "8d", 0.1324, 0.3965, 0.397], ["Si", "8d", 0.1804, 0.0636, 0.5895]], "relaxed_in": "r²SCAN", "starting_structure": "a calculated one from the Materials Project"}, "values": {"host_band_gap_eV": 1.17, "stable_charges": [1, 0, -3], "further_charges_may_be_stable": true, "transition_levels": [{"charges": "+1/0", "above_valence_band_eV": 0.43, "below_conduction_band_eV": 0.74}, {"charges": "0/-3", "above_valence_band_eV": 0.67, "below_conduction_band_eV": 0.5}]}, "ground_state": {"method": "r²SCAN", "program": "our DFT code", "energy_above_hull_meV_per_atom": 0, "magnetic_order": "none"}, "notes_on_the_results": {"notes": ["Charges from +1 to −3 were calculated, in a supercell of 80 atoms whose images lie 10.6 Å apart. There, at one mean-value k-point, away from Γ, VASP relaxed 24 defect structures with PBEsol, and then, with r²SCAN, the best at each charge that the defect held. A relaxation stops, often at its first step in the second functional, once it is predicted to gain under 4 meV more in the first or 8 meV in the second, and that gain is counted. One that runs out of steps may have up to 50 meV left. The size correction (after Kumagai and Oba) uses a static permittivity of 43 to 65 by axis. Of three sites it is on the one that is lowest at a charge of +1, by 0.02 and 0.37 eV in PBEsol. Its other charges were started only there, and on another site its levels may differ.", "VASP then ran DD-RSH-CAM on six of the defect's structures and on the perfect cell, with the atoms held. Those are the states that were stable in r²SCAN or might become so, and the hybrid hasn't tested any other charge. The valence-band top is the perfect cell's highest level, moved by DD-RSH-CAM's own step from its k-point to the true top, and the gap of 1.2 eV is DD-RSH-CAM's by our DFT code. These values leave out spin–orbit coupling, which narrows the ground state's gap by 0.09 eV. The step from the perfect cell's highest filled level to the valence-band top is 0.38 eV, by two DD-RSH-CAM runs in our DFT code on r²SCAN's structures: the perfect supercell at its one k-point, and the crystal's own cell on a k-mesh. Having only one k-point shifts that level, usually downwards through the exact exchange, and counting the step from it cancels that error. DD-RSH-CAM's share of exact exchange falls from 100% at short range to 6% at long range, which is the inverse of the crystal's electronic permittivity, and is half way between at 0.3 Å. Where a band edge is made of d levels whose shell isn't full, DD-RSH-CAM's gap can be far too wide: by 1 to 3 eV in the monoxides from MnO to NiO (Liu et al., 2020, J. Phys.: Condens. Matter 32, 015502). In our tests it is 0.7 eV too wide in TiO₂, whose shell is empty, and in LiCoO₂, whose cobalt has no moment, it is 6.5 eV where HSE06 gives 4.2.", "As the Fermi level rises through the gap, the defect's charge goes from +1 to 0, then −3. (+1/0) lies 0.43 eV above the valence-band top and 0.74 eV below the conduction-band bottom. (0/−3) lies 0.67 eV above the valence-band top and 0.50 eV below the conduction-band bottom. It takes more than one electron at once, but there the charge −1 lies 0.01 eV higher and −2 lies 0.04 eV higher, so near that a negative U isn't shown.", "Counting from the valence-band top, the study from r²SCAN's energies, in HSE06's gap of 1.4 eV, has (+1/0) at 0.84 eV; (0/−1) at 0.93 eV; (−1/−3) at 0.99 eV. That puts (+1/0) 0.59 eV, (0/−1) 0.49 eV and (−1/−3) 0.43 eV below HSE06's conduction-band bottom.", "At a charge of +1, it has 4 Os at 2.13 to 2.32 Å and 1 Si at 2.94 Å, where Si had 4 Os at 2.34 to 2.48 Å and 2 Si at 2.73 to 2.79 Å (of which 1 Si is now 2.97 Å away), and lies 0.3 Å off the site. At a charge of 0, with one unpaired electron and 67% of the atoms' spin on one N, it has 3 Os at 2.07 to 2.25 Å, where Si had 4 Os at 2.34 to 2.48 Å and 2 Si at 2.73 to 2.79 Å (of which 1 Os is now 2.73 Å away and 2 Si are now 2.93 to 3.12 Å away), and lies 0.4 Å off the site. At a charge of −3, it has 2 Si at 1.80 to 1.89 Å and 2 Os at 2.11 Å, where Si had 4 Os at 2.34 to 2.48 Å and 2 Si at 2.73 to 2.79 Å (of which 3 Os are now 3.03 to 3.30 Å away), and lies 1.2 Å off the site.", "The remaining notes are on the crystal's structure and ground state.", "Learned potentials relaxed some other structures of this formula and put them higher, and DFT didn't calculate them, so one may still be lower."]}, "run_times": {"this_property": ["Our DFT code, r²SCAN DFPT permittivity and Born charges with their ground state (40 atoms, 54 k-points, 200-point k-mesh for the density and further k-points of its own for the field's response): 3.1 min on 16 vCPUs (AMD EPYC).", "Our DFT code, RPA@r²SCAN dielectric matrix at one q-point with its ground state (40 atoms, 2 k-points, 2,339 empty bands, 100 eV screening cutoff): 3.5 min on 16 vCPUs (Intel Xeon).", "Our DFT code, DD-RSH-CAM single point (40 atoms, 45 k-points): 2.4 min on 32 vCPUs (AMD EPYC).", "Our DFT code, DD-RSH-CAM's screened stand-in single point with band energies (40 atoms, 45 k-points, bands at 2 k-points): 6.9 min on 32 vCPUs (Intel Xeon).", "Our DFT code, r²SCAN single point (40 atoms, 16 k-points): 29 s on 4 vCPUs (Intel Xeon).", "Our DFT code, HSE06 single point with band energies (40 atoms, 45 k-points, bands at 2 k-points): 3.7 min on 32 vCPUs (AMD EPYC).", "Our DFT code, r²SCAN single point with band energies (40 atoms, 32 k-points, bands at 4 k-points): 13 s on 16 vCPUs (Intel Xeon).", "Our DFT code, r²SCAN DFPT Γ-point phonons, permittivity and Born charges with their ground state (40 atoms, 54 k-points, 200-point k-mesh for the density and further k-points of its own for the field's response): 5.1 min on 16 vCPUs (AMD EPYC).", "pydefect, finite-size charge corrections, 44 runs: 1 to 4 s each on 4 vCPUs, summing to 97 s.", "Our DFT code, DD-RSH-CAM single point of the perfect supercell for the step to the valence-band top (80 atoms, 1 k-point): 14 s on 16 vCPUs (Intel Xeon).", "Our DFT code, DD-RSH-CAM single point with band edges for the step to the valence-band top (40 atoms, 45 k-points): 75 s on 16 vCPUs (Intel Xeon).", "Its runs, timed or not, include those on the perfect crystal, and the semilocal search for the defect's structures."]}}